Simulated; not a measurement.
{"formula": "Ca5O4(OH)2", "space_group": "P-3m1", "property": "relaxed structure and formation energy", "method": {"name": "r²SCAN+rVV10", "program": "dft", "known_error": "On layered crystals in our tests, it missed measured formation enthalpies by 0.08 eV per atom and volumes by 1.9% on average. Its competing phases and elements may have used any of our builds. Put on one zero, their energies agreed within 0.13 meV per atom in nine of ten, but about one magnetic run in fifty ended in another state."}, "notes": ["A learned potential took the relaxation's first steps, and DFT finished it. No distortion of lower symmetry was looked for, except any that an order of spins or orbitals brings, so the crystal may be unstable against one.", "The hull is built from a list of measured and predicted phases of these elements, in the same method. Most of those were relaxed by a learned potential and then loosely by DFT, which in a few left the potential's cell as it was.", "A label such as Ca1 counts that element's sites, in the structure's order.", "The formation energy is relative to fcc Ca, O₂ molecules and H₂ molecules.", "Our list of phases has no other structure of this formula, so none was compared.", "The gap in r²SCAN+rVV10 is typically 20 to 30% too narrow, by our tests."], "values": {"formation_energy_eV_per_atom": -2.79, "energy_above_hull_meV_per_atom": 18, "cohesive_energy_eV_per_atom": 5.32, "band_gap_eV": 4.48, "gap_is_direct": false, "least_direct_gap_eV": 4.7, "density_g_per_cm3": 3.04, "volume_Å3_per_atom": 12.55, "magnetic_order": "none", "dimensions_of_bonding": 2, "is_polar": false, "nearest_neighbours_Å": {"O–H": 0.96, "Ca–O": 2.31}, "neighbours": {"Ca1 and Ca2": "6 O at 2.40 Å [CaO₆ octahedron]", "Ca3": "6 O (3 at 2.31 and 3 at 2.41 Å) [CaO₆ octahedron, angles 87 to 95°]", "O1 and O3": "6 Ca at 2.40 to 2.41 Å", "O2": "1 H at 0.96 Å and 3 Ca at 2.31 Å", "H": "1 O at 0.96 Å, facing 3 O at 2.66 Å (O–H···O 132°)"}, "shortest_distances_of_other_pairs_Å": {"Ca–Ca": 3.38}, "lowest_mixture_of_other_formulas": [{"formula": "CaO", "space_group": "Fm-3m", "share_of_atoms": 0.615, "formation_energy_eV_per_atom": -3.28, "structure_is_from": "the Materials Project"}, {"formula": "Ca(OH)2", "space_group": "P-3m1", "share_of_atoms": 0.385, "formation_energy_eV_per_atom": -2.052, "structure_is_from": "the Materials Project"}], "energy_above_that_mixture_meV_per_atom": 18}, "structure": {"cell": {"a": 3.416, "c": 16.144}, "sites": [["Ca", "1a", 0, 0, 0], ["Ca", "2d", "1/3", "2/3", 0.1699], ["Ca", "2d", "1/3", "2/3", 0.6595], ["O", "2c", 0, 0, 0.2549], ["O", "2d", "1/3", "2/3", 0.4149], ["O", "2d", "1/3", "2/3", 0.9151], ["H", "2d", "1/3", "2/3", 0.4744]], "relaxed_in": "r²SCAN+rVV10", "before_relaxation": {"source": "a calculated one, made by putting other elements into a structure from the Materials Project or the Crystallography Open Database and relaxing it with the learned potential PET-OMat", "space_group": "P-3m1", "cell": {"a": 3.466, "c": 16.451}, "sites": [["Ca", "1a", 0, 0, 0], ["Ca", "2d", "1/3", "2/3", 0.1685], ["Ca", "2d", "1/3", "2/3", 0.6628], ["O", "2c", 0, 0, 0.2528], ["O", "2d", "1/3", "2/3", 0.4102], ["O", "2d", "1/3", "2/3", 0.9158], ["H", "2d", "1/3", "2/3", 0.4692]]}}, "notes_on_the_results": {"notes": ["Through their 6 O, Ca1 and Ca2 each share edges with 12 Ca, and corners with 6 Ca (Ca–O–Ca 180°). Through its 6 O, Ca3 shares edges with 9 Ca, and corners with 3 Ca (Ca–O–Ca 180°).", "The strongest bonds, judged by their lengths, form layers, and the shortest contact between those is H–H at 2.14 Å. Between atoms other than H it is O–O at 3.38 Å.", "No moments survive from a start with parallel spins.", "The band gap is indirect, from Γ to M. The least direct gap lies at Γ."]}, "run_times": {"relaxation_and_ground_state": ["The learned potential PET-MAD, first guess at the structure, which DFT may not use (13 atoms): 15 s on 4 vCPUs (AMD EPYC).", "r²SCAN+rVV10 single point (13 atoms, 98 k-points, spin-polarised): 14 s on 4 vCPUs (Intel Xeon Platinum 8175M).", "r²SCAN+rVV10 relaxation, 2 runs (13 atoms): 11 s (98 k-points, 7 steps) and 13 s (288 k-points, 2 steps) on 4 vCPUs (AMD EPYC).", "r²SCAN+rVV10 single point with band energies, 2 runs (13 atoms, 98 k-points): 7 s (bands at 8 k-points) and 14 s (bands at 38 k-points) on 4 vCPUs (Intel Xeon).", "Together these used 4.9 vCPU-minutes."]}}